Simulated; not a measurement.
{"formula": "NpP", "space_group": "Fm-3m", "property": "Bader charges", "method": {"name": "r²SCAN, with Bader's analysis of the density", "program": "our DFT code", "known_error": "In our tests on over 100 crystals, our DFT code's and VASP's mean charges of an element differed by 0.01 e in the median, and by about 0.3 e at most, in perchlorates, where our DFT code's match a calculation with all the electrons."}, "notes": ["A Bader charge is not an oxidation state: in a salt it's usually smaller, and in an alloy it also counts how the atoms share the space.", "Our own script averages the atoms' charges, and gives any maximum of the density on a bond between two like atoms of a non-metal or metalloid to those atoms.", "Electrons between the atoms, as in an electride, count as an atom's unless the density has a maximum there.", "The values leave out spin–orbit coupling.", "The remaining notes are on the crystal's structure and ground state.", "A partly filled 5f shell has several states in r²SCAN, and a calculation can end in one that is up to 0.1 eV per atom above the lowest, with another gap and another ranking of the magnetic orders. In our tests, r²SCAN's volumes for metals with moments on uranium, plutonium or americium ran from 6% too small to 15% too large.", "The ground state's moments on neptunium are the spins alone, without the orbital moments that spin–orbit coupling brings. The real moments on neptunium, and their order, may be quite different, and in many such metals they vanish.", "DFT can miss strong correlation in the 5f bands of neptunium, so the real states at the Fermi level may be quite different.", "r²SCAN can give a metal moments that are too large, or that the real one lacks, and can choose the wrong order."], "caution": "The crystal's structure or ground state is in some doubt; see the notes after the results.", "structure": {"cell": {"a": 5.76}, "sites": [["Np", "4a", 0, 0, 0], ["P", "4b", 0.5, 0.5, 0.5]], "relaxed_in": "r²SCAN", "starting_structure": "a calculated one from the Materials Project"}, "values": {"mean_charges_e": {"Np": 1.63, "P": -1.63}, "mean_basin_volumes_Å3": {"Np": 21.3, "P": 26.5}}, "ground_state": {"method": "r²SCAN", "program": "our DFT code", "energy_above_hull_meV_per_atom": 0, "magnetic_order": "ferromagnetic", "kind_of_order_is_decided_in_this_method": false}, "notes_on_the_results": {"notes": ["The remaining notes are on the crystal's structure and ground state.", "A distortion to a lower symmetry strains the crystal by up to 0.9%, which is averaged out in the structure that is given.", "Spin–orbit coupling takes the ground state's density of states at the Fermi level from 0.35 to 0.52 per eV per atom. So large a change may come from a sharp peak, and is then unreliable."]}, "run_times": {"this_property": ["Our DFT code, r²SCAN single point with Bader charges (8 atoms, 432 k-points, spin-polarised): 91 s on 4 vCPUs (AMD EPYC)."]}}